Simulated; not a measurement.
{"formula": "Sr3Mg4Ge4", "space_group": "Immm", "property": "Bader charges", "method": {"name": "r²SCAN, with Bader's analysis of the density", "program": "our DFT code", "known_error": "In our tests on over 100 crystals, our DFT code's and VASP's mean charges of an element differed by 0.01 e in the median, and by about 0.3 e at most, in perchlorates, where our DFT code's match a calculation with all the electrons."}, "notes": ["Sites are numbered by element in the order of the structure's list, and are given only where an element's atoms differ by 0.05 e or more.", "A Bader charge is not an oxidation state: in a salt it's usually smaller, and in an alloy it also counts how the atoms share the space.", "Our own script averages the atoms' charges, and gives any maximum of the density on a bond between two like atoms of a non-metal or metalloid to those atoms.", "Electrons between the atoms, as in an electride, count as an atom's unless the density has a maximum there."], "values": {"mean_charges_e": {"Sr": 1.31, "Mg": 1.46, "Ge": -2.44}, "charges_of_unlike_sites_e": {"Sr1": 1.38, "Sr2": 1.28, "Ge1": -1.98, "Ge2": -2.91}, "mean_basin_volumes_Å3": {"Sr": 20.2, "Mg": 8.0, "Ge": 43.5}}, "structure": {"cell": {"a": 4.672, "b": 7.419, "c": 15.388}, "sites": [["Sr", "2a", 0, 0, 0], ["Sr", "4j", 0.5, 0, 0.3834], ["Mg", "8l", 0, 0.299, 0.3284], ["Ge", "4h", 0, 0.1792, 0.5], ["Ge", "4i", 0, 0, 0.2174]], "relaxed_in": "r²SCAN", "starting_structure": "a calculated one from the Alexandria database"}, "ground_state": {"method": "r²SCAN", "program": "our DFT code", "energy_above_hull_meV_per_atom": 14, "magnetic_order": "none"}, "run_times": {"this_property": ["Our DFT code, r²SCAN single point with Bader charges (11 atoms, 432 k-points): 24 s on 16 vCPUs (AMD EPYC)."]}}